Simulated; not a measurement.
{"formula": "HfV2", "space_group": "I4_122", "property": "optical response and colour of a metal", "method": {"name": "r²SCAN", "program": "dft", "known_error": "In our tests on 21 metals, its reflectance near 633 nm missed the measured one by 4 percentage points in the median, but by 19 to 28 in copper, TiN and AuAl₂, and in an earlier test by 38 in VN."}, "notes": ["The spectrum is that of independent particles, without local fields or spin–orbit coupling. The free electrons' damping isn't calculated, but taken as 0.1 eV. The transitions between bands are smeared by 0.1 eV, and their lifetimes, which would smooth peaks and dips, are left out.", "A reflectance is a flat surface's at normal incidence, and the colour is that of its mirror reflection in daylight. They and ε are means over polarisations. The film is free-standing and has that mean ε, and the sunlight is AM1.5G. The sphere is far smaller than the wavelength, and a value for a range is a mean over photon energy.", "These are the figures of the magnetic order that is given, and can change much with that order. The plasma energy and colour can be far off if the moments are false.", "The lowest plasmon is taken as the first energy at which ε₁ rises through zero with an ε₂ under 2, or under 5 if that zero is sharp. The strongest peak of energy loss can lie far higher. Over 8 eV ε₁ often grazes zero, so the plasmon can be many eV wide, and another zero could have counted. Its energy hasn't been tested against measurement.", "The remaining notes are on the crystal's structure and ground state.", "A real form can lie above another if it is made at high pressure or temperature. DFT can also misrank two forms, as r²SCAN puts rutile above anatase, and hcp Co above bcc.", "r²SCAN can give a metal moments that are too large, or that the real one lacks, and can choose the wrong order."], "caution": "The crystal's structure or ground state is in some doubt; see the notes after the results.", "structure": {"cell": {"a": 5.403, "c": 6.892}, "sites": [["Hf", "4a", 0, 0, 0], ["V", "8f", 0.5083, 0.25, 0.125]], "relaxed_in": "r²SCAN", "starting_structure": "a measured one from the Crystallography Open Database"}, "values": {"unscreened_plasma_energy_of_free_electrons_eV": 1.73, "least_unscreened_plasma_energy_over_polarisations_eV": 1.23, "polarisation_of_plasmon_and_onset": "along c", "lowest_plasmon_eV": 19.24, "interband_onset_eV": null, "reflectance_percent": {"450 nm": 58, "550 nm": 59, "633 nm": 58, "650 nm": 58}, "permittivity_at_633_nm": {"ε1": 3.4, "ε2": 29}, "interband_ε2": {"0.5 eV": 72, "0.75 eV": 56, "1 eV": 45, "1.25 eV": 38, "1.5 eV": 34, "2 eV": 29, "3 eV": 18, "5 eV": 7.8}, "colour_CIELAB": {"L*": 81, "a*": -1, "b*": 1, "C*": 1}, "sunlight_absorbed_by_an_opaque_piece_percent": 39, "daylight_through_a_10_nm_film_percent": 15, "width_of_hyperbolic_range_eV": 0.0, "absorption_of_a_small_sphere_in_water_um2_per_um3": {"400 to 700 nm": 11, "700 to 1350 nm": 3.9}, "mean_interband_ε2_from_800_to_2500_nm": 47}, "ground_state": {"method": "r²SCAN", "program": "dft", "energy_above_hull_meV_per_atom": 29, "magnetic_order": "antiferromagnetic"}, "notes_on_the_results": {"notes": ["The free electrons' plasma energy is 1.73 eV (1.2 across c and 2.4 along c). The plasmon is given for light polarised along c, where the crystal conducts best. That polarisation's ε₁ first rises through zero at 0.66 eV, but with an ε₂ of 61 that is too damped to count as a plasmon. The lowest zero that is sharp, or has little loss, is the plasmon at 19.24 eV.", "For light polarised along c, the ε₂ of the transitions between bands is already over 1 at 0.3 eV, the lowest energy that is looked at, so no onset is given. A clear window, in which it stays under 1 just above the plasmon, is looked for only where the plasmon lies under 5 eV.", "The absorption of a small sphere of it in water has no strong, clear peak between 0.5 and 5 eV, but rises to 67 μm² per μm³ by 5 eV. The sphere's plasmon needs ε₁ near −3.5 and a small ε₂.", "From 0.3 eV, the lowest energy that is looked at, to 0.65 eV, ε₁ is negative for one polarisation and positive for another, and that is the widest of several such stretches. But to count as hyperbolic it has to be larger in size than ε₂ in both, and no such range is 0.05 eV wide. Within that stretch it comes nearest at 0.56 eV, where ε is 13 + 67i across c and −17 + 66i along c.", "The remaining notes are on the crystal's structure and ground state.", "The crystal's structure is within 0.1 Å of space group I4_1/amd.", "The crystal's relaxation began in space group Fd-3m with 6 atoms in the primitive cell, and didn't keep that symmetry.", "Another structure of this formula, one built by analogy with a form of ZrV₂, in space group P6_3/mmc, lies 8 meV per atom below the crystal.", "Against the structure on which the magnetic orders were first compared, the lowest one's relaxation strains the crystal by up to 6.9% and shifts atoms by up to 0.04 Å."]}, "run_times": {"this_property": ["r²SCAN single point with independent-particle optics (12 atoms, 567 k-points, 120 empty bands, spin-polarised): 55 min on 16 vCPUs (AMD EPYC)."]}}